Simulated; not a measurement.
{"formula": "InGaThBr6", "space_group": "P-31c", "property": "electric field gradients and quadrupole couplings", "method": {"name": "r²SCAN+rVV10", "program": "dft", "known_error": "In our tests on 74 crystals, 83 quadrupole couplings of various elements lay typically 10% from the measured ones, and within 25% four times in five, though small ones can be far off."}, "notes": ["The gradients are for atoms at rest. Vzz is the tensor's principal value of largest size. A coupling is the size of eQVzz/h, for the isotope's tabulated quadrupole moment Q (Stone, IAEA, INDC(NDS)-0833, 2021).", "Spin–orbit coupling is left out, which can move the gradients at and beside In and Th. In our tests it moved some heavy elements' by next to nothing, and Bi's in Bi₂Se₃ by over half.", "We haven't compared a gradient at Th with measurement, so the known error doesn't cover it.", "The remaining notes are on the crystal's structure and ground state.", "The gap of a halide in r²SCAN+rVV10 is typically 25 to 35% too narrow, by our tests.", "With spin–orbit coupling a gap in r²SCAN+rVV10 is usually too narrow, so it needn't be nearer the real one than the gap without."], "structure": {"cell": {"a": 7.721, "c": 13.042}, "sites": [["In", "2b", 0, 0, 0], ["Ga", "2c", "1/3", "2/3", 0.25], ["Th", "2d", "2/3", "1/3", 0.25], ["Br", "12i", 0.0216, 0.3719, 0.6263]], "relaxed_in": "r²SCAN+rVV10", "starting_structure": "a calculated one from the Alexandria database"}, "values": {"sites": {"In": {"Vzz_1e21_V_per_m2": 1.35, "asymmetry": 0.0, "isotope": "115In", "quadrupole_coupling_size_MHz": 25.3, "highest_NQR_line_MHz": 4.21}, "Ga": {"Vzz_1e21_V_per_m2": 0.47, "asymmetry": 0.0, "isotope": "69Ga", "quadrupole_coupling_size_MHz": 1.94, "highest_NQR_line_MHz": 0.968}, "Th": {"Vzz_1e21_V_per_m2": 4.12, "asymmetry": 0.0, "isotope": "229Th", "quadrupole_coupling_size_MHz": 310, "highest_NQR_line_MHz": 93.0}, "Br": {"Vzz_1e21_V_per_m2": -8.46, "asymmetry": 0.43, "Vzz_axis": "at 81° to its shortest bond (to Th)", "isotope": "79Br", "quadrupole_coupling_size_MHz": 63.2, "highest_NQR_line_MHz": 32.6}}}, "ground_state": {"method": "r²SCAN+rVV10", "program": "dft", "energy_above_hull_meV_per_atom": 84, "magnetic_order": "none"}, "notes_on_the_results": {"notes": ["By Löwdin's projections, Br's p orbital along the axis of Vzz holds 1.85 electrons, and the two across it 1.73 each on average. These counts move charge from anions to cations, so they compare only between sites with like neighbours, and to about 0.03 electron. In our tests an imbalance of under 0.2 electron followed the gradient poorly."]}, "run_times": {"this_property": ["r²SCAN+rVV10 single point with electric field gradients (18 atoms, 75 k-points): 8 s on 16 vCPUs (AMD EPYC).", "r²SCAN+rVV10 single point (18 atoms, 75 k-points): 26 s on 16 vCPUs (Intel Xeon).", "Together these used 9.1 vCPU-minutes."]}}